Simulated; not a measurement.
{"formula": "Hf4CP2N", "space_group": "P-3m1", "property": "orbital make-up of the electronic states", "method": {"name": "r²SCAN, with Löwdin's projections of the states", "program": "our DFT code", "known_error": "In our tests on 61 crystals, our DFT code and VASP agreed within 0.05 eV on a centre and 1 point on a share nine times in ten, but another choice of orbitals often changes a share by 10 to 60% of itself, and typically moves a centre by 0.1 eV, or by 0.3 for an early metal's d and 0.7 for a metal's p."}, "notes": ["Our DFT code projects the states on free atoms' orbitals, made orthogonal by Löwdin's method, and our own script averages over energy, so counts and shares are approximate.", "A shell's centre is the mean energy of the middle 80% of its filled states, over all its element's atoms, and its marks are the means around their 10% and 90% points. Its count includes its share of the bonds, so a formally empty shell has one too.", "What a shell has below the lowest energy that is counted, as in the 2s bands of N, O and F, is left out, so its count can be short.", "Energies are from the Fermi level, and states are counted down to −12 eV. A shell may have gaps between its marks, so its centre is a mean and needn't be a level. Weight in a distant band can pull a mark far out, and the centre too.", "Densities of states are of both spins, and are converged to about 5%, except beside narrow peaks and in dips. Those at the Fermi level are averaged over about 0.1 eV, so beside a steep edge they take in its tail.", "The rest of the states lies in shells that aren't named, such as most elements' outer s, or in no orbital, as between the atoms. Most metals' empty p shells aren't projected on, so their neighbours' counts and shares take in part of that weight.", "These states are calculated without spin–orbit coupling, which would split Hf 5d."], "values": {"filled_shells": {"Hf 5d": {"electrons_per_atom": 2.8, "centre_eV": -3.51, "lower_mark_eV": -8.7, "upper_mark_eV": -0.5}, "C 2p": {"electrons_per_atom": 3.4, "centre_eV": -3.37, "lower_mark_eV": -5.2, "upper_mark_eV": -2.3}, "P 3p": {"electrons_per_atom": 3.8, "centre_eV": -3.48, "lower_mark_eV": -5.7, "upper_mark_eV": -1.3}, "N 2p": {"electrons_per_atom": 4.1, "centre_eV": -5.42, "lower_mark_eV": -6.7, "upper_mark_eV": -3.7}}, "states_at_the_fermi_level_per_eV_per_atom": 0.33, "mean_states_per_eV_per_atom_in_ranges_from_the_fermi_level": {"−1.5 to 0 eV": 0.33, "−0.3 to 0 eV": 0.35, "0 to 0.3 eV": 0.26, "0 to 1.5 eV": 0.25}, "shares_at_the_fermi_level_percent": {"Hf 5d": 82, "P 3p": 7, "C 2p": 3, "N 2p": 2, "the rest": 6}, "states_at_the_fermi_level_per_eV_per_atom_of_its_element": {"Hf 5d": 0.54, "C 2p": 0.079, "P 3p": 0.098, "N 2p": 0.043}}, "structure": {"cell": {"a": 3.397, "c": 11.897}, "sites": [["Hf", "2d", "1/3", "2/3", 0.1046], ["Hf", "2d", "1/3", "2/3", 0.3979], ["C", "1a", 0, 0, 0], ["P", "2d", "1/3", "2/3", 0.7465], ["N", "1b", 0, 0, 0.5]], "relaxed_in": "r²SCAN", "starting_structure": "a calculated one from the Open Quantum Materials Database"}, "ground_state": {"method": "r²SCAN", "program": "our DFT code", "energy_above_hull_meV_per_atom": 97, "magnetic_order": "none"}, "notes_on_the_results": {"notes": ["Within 1.5 eV of the Fermi level the density of states, per eV and atom and averaged over about 0.1 eV, is highest (0.53) at the upper end of that range. Within 1.5 eV of the Fermi level it is lowest (0.11) at +0.50 eV."]}, "run_times": {"this_property": ["Our DFT code, r²SCAN single point with density of states (8 atoms, 432 k-points, 2,904-point k-mesh for the density of states): 14 s on 16 vCPUs (AMD EPYC)."]}}